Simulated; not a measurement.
{"formula": "C14H11N2O11Tb", "space_group": "P-1", "property": "electric field gradients and quadrupole couplings", "method": {"name": "r²SCAN+rVV10", "program": "our DFT code", "known_error": "In our tests on 74 crystals, 83 quadrupole couplings of various elements lay typically 10% from the measured ones, and within 25% four times in five, though small ones can be far off."}, "notes": ["The gradients are for atoms at rest. Vzz is the tensor's principal value of largest size. A coupling is the size of eQVzz/h, for the isotope's tabulated quadrupole moment Q (Stone, IAEA, INDC(NDS)-0833, 2021). A site's number counts its element's sites in the structure's order.", "Our tests had no ²H, and no ¹⁴N in a molecule. Where water or a CH₃, NH₃ or NH₄ group turns, a measured coupling is an average, and can be far smaller.", "Any hyperfine field from the 4f moments of Tb is left out.", "The remaining notes are on the crystal's structure and ground state.", "Tb is calculated as trivalent, with its 4f electrons held in the core, so their moment and levels are left out. Its PAW file is pslibrary's, regenerated with an added f projector that was set by agreement with VASP.", "Tb's filled 4f level can really lie above the anions' bands, and narrow the gap greatly.", "The gap in r²SCAN+rVV10 is usually too narrow, unless a real 4f level lies inside it."], "caution": "Some of these results are doubtful; see the notes after them.", "structure": {"cell": {"a": 9.142, "b": 9.069, "c": 9.148, "alpha": 88.06, "beta": 86.53, "gamma": 86.22}, "sites": [["N", "2i", 0.1234, 0.3664, 0.2717], ["N", "2i", 0.1681, 0.6239, 0.1499], ["H", "2i", 0.0231, 0.9398, 0.587], ["H", "2i", 0.1042, 0.0381, 0.8139], ["H", "2i", 0.1545, 0.9896, 0.0785], ["H", "2i", 0.2495, 0.8023, 0.6745], ["H", "2i", 0.3023, 0.1922, 0.9449], ["H", "2i", 0.3289, 0.4882, 0.4652], ["H", "2i", 0.395, 0.1205, 0.0624], ["H", "2i", 0.408, 0.1796, 0.6702], ["H", "2i", 0.3904, 0.8999, 0.4372], ["H", "2i", 0.3962, 0.6361, 0.4042], ["H", "2i", 0.5072, 0.8071, 0.5335], ["Tb", "2i", 0.369, 0.4167, 0.1494], ["C", "2i", 0.0015, 0.449, 0.2412], ["C", "2i", 0.0183, 0.8318, 0.6396], ["C", "2i", 0.026, 0.1325, 0.826], ["C", "2i", 0.0308, 0.6055, 0.2025], ["C", "2i", 0.0692, 0.271, 0.778], ["C", "2i", 0.115, 0.8836, 0.1146], ["C", "2i", 0.115, 0.2304, 0.3304], ["C", "2i", 0.1358, 0.6135, 0.7491], ["C", "2i", 0.1437, 0.7545, 0.6854], ["C", "2i", 0.2094, 0.7577, 0.1067], ["C", "2i", 0.2138, 0.2774, 0.6949], ["C", "2i", 0.259, 0.1504, 0.3658], ["C", "2i", 0.2717, 0.5462, 0.8163], ["C", "2i", 0.3637, 0.7646, 0.0403], ["O", "2i", 0.2325, 0.3627, 0.5905], ["O", "2i", 0.2544, 0.4535, 0.9204], ["O", "2i", 0.2541, 0.0296, 0.434], ["O", "2i", 0.3057, 0.1848, 0.0509], ["O", "2i", 0.3139, 0.1781, 0.7397], ["O", "2i", 0.3577, 0.5434, 0.3765], ["O", "2i", 0.3749, 0.2153, 0.3256], ["O", "2i", 0.3916, 0.5944, 0.7685], ["O", "2i", 0.3986, 0.8792, -0.0249], ["O", "2i", 0.4469, 0.6449, 0.0531], ["O", "2i", 0.4625, 0.8125, 0.4375]], "relaxed_in": "r²SCAN+rVV10", "starting_structure": "a measured one from the Crystallography Open Database"}, "values": {"sites": {"N1": {"Vzz_1e21_V_per_m2": -8.43, "asymmetry": 0.16, "Vzz_axis": "at 59° to its shortest bond (to C)", "isotope": "14N", "quadrupole_coupling_size_MHz": 4.17, "highest_NQR_line_MHz": 3.29}, "N2": {"Vzz_1e21_V_per_m2": -8.68, "asymmetry": 0.21, "Vzz_axis": "at 59° to its shortest bond (to C)", "isotope": "14N", "quadrupole_coupling_size_MHz": 4.29, "highest_NQR_line_MHz": 3.44}, "H1": {"Vzz_1e21_V_per_m2": 2.93, "asymmetry": 0.03, "isotope": "2H", "quadrupole_coupling_size_MHz": 0.202, "highest_NQR_line_MHz": 0.153}, "H2": {"Vzz_1e21_V_per_m2": 2.82, "asymmetry": 0.04, "isotope": "2H", "quadrupole_coupling_size_MHz": 0.195, "highest_NQR_line_MHz": 0.148}, "H3": {"Vzz_1e21_V_per_m2": 2.73, "asymmetry": 0.03, "isotope": "2H", "quadrupole_coupling_size_MHz": 0.188, "highest_NQR_line_MHz": 0.143}, "H4": {"Vzz_1e21_V_per_m2": 2.81, "asymmetry": 0.02, "isotope": "2H", "quadrupole_coupling_size_MHz": 0.194, "highest_NQR_line_MHz": 0.147}, "H5": {"Vzz_1e21_V_per_m2": 3.83, "asymmetry": 0.11, "isotope": "2H", "quadrupole_coupling_size_MHz": 0.265, "highest_NQR_line_MHz": 0.206}, "H6": {"Vzz_1e21_V_per_m2": 3.84, "asymmetry": 0.13, "isotope": "2H", "quadrupole_coupling_size_MHz": 0.266, "highest_NQR_line_MHz": 0.208}, "H7": {"Vzz_1e21_V_per_m2": 3.54, "asymmetry": 0.13, "isotope": "2H", "quadrupole_coupling_size_MHz": 0.245, "highest_NQR_line_MHz": 0.192}, "H8": {"Vzz_1e21_V_per_m2": 1.64, "asymmetry": 0.21, "isotope": "2H", "quadrupole_coupling_size_MHz": 0.114, "highest_NQR_line_MHz": 0.091}, "H9": {"Vzz_1e21_V_per_m2": 2.79, "asymmetry": 0.12, "isotope": "2H", "quadrupole_coupling_size_MHz": 0.193, "highest_NQR_line_MHz": 0.15}, "H10": {"Vzz_1e21_V_per_m2": 3.44, "asymmetry": 0.14, "isotope": "2H", "quadrupole_coupling_size_MHz": 0.238, "highest_NQR_line_MHz": 0.187}, "H11": {"Vzz_1e21_V_per_m2": 3.08, "asymmetry": 0.1, "isotope": "2H", "quadrupole_coupling_size_MHz": 0.213, "highest_NQR_line_MHz": 0.165}, "Tb": {"Vzz_1e21_V_per_m2": null}, "C1": {"Vzz_1e21_V_per_m2": 2.38, "asymmetry": 0.65}, "C2": {"Vzz_1e21_V_per_m2": 3.45, "asymmetry": 0.07}, "C3": {"Vzz_1e21_V_per_m2": 3.84, "asymmetry": 0.13}, "C4": {"Vzz_1e21_V_per_m2": 2.33, "asymmetry": 0.59}, "C5": {"Vzz_1e21_V_per_m2": 2.37, "asymmetry": 0.44}, "C6": {"Vzz_1e21_V_per_m2": 3.63, "asymmetry": 0.14}, "C7": {"Vzz_1e21_V_per_m2": 2.71, "asymmetry": 0.74}, "C8": {"Vzz_1e21_V_per_m2": 2.71, "asymmetry": 0.31}, "C9": {"Vzz_1e21_V_per_m2": 4.07, "asymmetry": 0.12}, "C10": {"Vzz_1e21_V_per_m2": 2.61, "asymmetry": 0.76}, "C11": {"Vzz_1e21_V_per_m2": 3.52, "asymmetry": 0.72}, "C12": {"Vzz_1e21_V_per_m2": 3.6, "asymmetry": 0.29}, "C13": {"Vzz_1e21_V_per_m2": 3.46, "asymmetry": 0.24}, "C14": {"Vzz_1e21_V_per_m2": 3.46, "asymmetry": 0.48}, "O1": {"Vzz_1e21_V_per_m2": -14.8, "asymmetry": 0.16, "isotope": "17O", "quadrupole_coupling_size_MHz": 9.14, "highest_NQR_line_MHz": 2.73}, "O2": {"Vzz_1e21_V_per_m2": -13.1, "asymmetry": 0.6, "isotope": "17O", "quadrupole_coupling_size_MHz": 8.13, "highest_NQR_line_MHz": 2.3}, "O3": {"Vzz_1e21_V_per_m2": -13.4, "asymmetry": 0.35, "isotope": "17O", "quadrupole_coupling_size_MHz": 8.29, "highest_NQR_line_MHz": 2.43}, "O4": {"Vzz_1e21_V_per_m2": -13.0, "asymmetry": 0.79, "isotope": "17O", "quadrupole_coupling_size_MHz": 8.04, "highest_NQR_line_MHz": 2.2}, "O5": {"Vzz_1e21_V_per_m2": 11.9, "asymmetry": 0.22, "isotope": "17O", "quadrupole_coupling_size_MHz": 7.39, "highest_NQR_line_MHz": 2.19}, "O6": {"Vzz_1e21_V_per_m2": -14.8, "asymmetry": 0.69, "isotope": "17O", "quadrupole_coupling_size_MHz": 9.15, "highest_NQR_line_MHz": 2.55}, "O7": {"Vzz_1e21_V_per_m2": -10.9, "asymmetry": 0.93, "isotope": "17O", "quadrupole_coupling_size_MHz": 6.76, "highest_NQR_line_MHz": 1.81}, "O8": {"Vzz_1e21_V_per_m2": -12.8, "asymmetry": 0.57, "isotope": "17O", "quadrupole_coupling_size_MHz": 7.91, "highest_NQR_line_MHz": 2.24}, "O9": {"Vzz_1e21_V_per_m2": -14.4, "asymmetry": 0.14, "isotope": "17O", "quadrupole_coupling_size_MHz": 8.89, "highest_NQR_line_MHz": 2.66}, "O10": {"Vzz_1e21_V_per_m2": 11.2, "asymmetry": 0.87, "isotope": "17O", "quadrupole_coupling_size_MHz": 6.95, "highest_NQR_line_MHz": 1.88}, "O11": {"Vzz_1e21_V_per_m2": -11.0, "asymmetry": 0.86, "isotope": "17O", "quadrupole_coupling_size_MHz": 6.81, "highest_NQR_line_MHz": 1.84}}}, "ground_state": {"method": "r²SCAN+rVV10", "program": "our DFT code", "energy_above_hull_meV_per_atom": 160, "magnetic_order_without_4f_moments": "none"}, "notes_on_the_results": {"notes": ["In 10²¹ V/m², Vzz comes out as +5.09 (asymmetry 0.71) at Tb. That isn't given as a value, since the 4f electrons are frozen as a round shell, which leaves out their own gradient.", "By Löwdin's projections, N1's p orbital along the axis of Vzz holds 1.54 electrons, and the two across it 1.17 each on average; N2's p orbital along the axis of Vzz holds 1.54 electrons, and the two across it 1.16 each on average. These counts move charge from anions to cations, so they compare only between sites with like neighbours, and to about 0.03 electron. In our tests such counts followed large changes of a gradient, but not always those of about 10%.", "Where the asymmetry is near 1, Vzz's sign and axis say little.", "The remaining notes are on the crystal's structure and ground state.", "Its volume ends 6% smaller than in the measured structure from which it began. The calculation leaves out thermal and zero-point expansion."]}, "run_times": {"this_property": ["Our DFT code, r²SCAN+rVV10 single point with electric field gradients (78 atoms, 48 k-points): 32 s on 16 vCPUs (AMD EPYC).", "Our DFT code, r²SCAN+rVV10 single point (78 atoms, 48 k-points): 2.0 min on 16 vCPUs (Intel Xeon).", "Together these used 40 vCPU-minutes."]}}